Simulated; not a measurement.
{"material": "A free film of polar orthorhombic (Pca2₁) ZrO2 with (100) faces, 6 layers of cations thick, in a 2×1 cell, at its crystal's own lattice, bare", "series": ["A free film of polar orthorhombic (Pca2₁) ZrO2 with (100) faces, 6 layers of cations thick, at its crystal's own lattice, bare. What changes is the cell, in which a larger one allows more reconstructions.", "A free film of a compound in the phase polar orthorhombic (Pca2₁) with (100) faces, 6 layers of cations thick, in a 2×1 cell, at its crystal's own lattice, bare. What changes is the compound."], "method": "Plane-wave PAW DFT in VASP 6.6.1, with static nuclei and a 600 eV cutoff, on a neutral periodic film of Zr24O48 with 14 Å of vacuum and a dipole correction. It was cut from the crystal's r²SCAN+rVV10 structure (indexed on a cell of 5.273, 5.062 and 5.085 Å at 90.0°, 90.0° and 90.0°), with a face of 10.124 × 5.085 Å at 90.0°. Energies are on a 1×2 k-mesh that is shifted off Γ. Levels are on a 1×2 one with Γ, which can miss a band's edge, and so are HSE06's energies, as differences from r²SCAN+rVV10's. One-shot HSE06 is HSE06's energy and levels on r²SCAN+rVV10's orbitals, without self-consistency. There is no vibrational energy, substrate or electrode. The learned potential PET-MAD, with an electrostatic term of ours, relaxed 282 arrangements of a face on 1 cut between the layers of cations, with the inside held, and then 26 whole films. It also relaxed 2 starts made from the forms that like films take at another thickness or strain, in a smaller cell or in a like compound. With steps from PET-MAD, r²SCAN+rVV10 relaxed 3 structures, and this is the lowest that keeps the phase. The others ended +0.05 and +0.11 eV from it. No larger cell was searched, and no other phase unless this film or a like one fell into it. Every atom was free, with no symmetry. The other functionals' values are single points on that structure and on its crystal's. By our own marks, a film keeps its phase if at most a twentieth of its middle layers' bonds break, as few are new, and as vectors they lie within 0.35 Å of the crystal's on average. A bond that moves by over 1.2 Å counts as broken.", "known_errors": ["r²SCAN+rVV10's bare surface energies, as means over Wulff shapes, against 17 measured on oxides, nearly all by calorimetry on powders: 28% off on average (our mark is 25%), and 7 are too large in size; the changes between them are 79% off (mark 50%), and 37 of 49 go the right way. This missed our marks. The measurements disagree too: monoclinic ZrO2 has 3.45 J/m² by its heat of solution (Radha et al., 2009), and 1.93 by that of adsorbing water (Drazin and Castro, 2015).", "r²SCAN+rVV10's shifts of the outer atoms, against 18 from diffraction on TiO2, Al2O3, MgO and ZnO: 64% off on average (our mark is 40%), and 12 are too large in size; 16 of 18 have the right sign. This missed our marks.", "The crystals' ionisation energies in HSE06, one-shot or self-consistent, against 9 from photoemission on oxides and GaN: 7% off on average (our mark is 10%), and 3 are too large in size; the changes between them are 71% off (mark 50%), and 24 of 27 go the right way. This missed our marks.", "A search with twice the effort, from another seed, found a lower form, by over 0.02 J/m², in 0 of 40 bare films that keep their phase. The largest gain was 0.00 J/m², or 0% of their mean surface energy.", "The records give the forms so found, but a film with no such start may have missed as much.", "In PBEsol, Quantum ESPRESSO's energies for each area differ from VASP's by 1.1% on average, in 82 of our bare films.", "On average over the 319 of our bare ZrO2 films that had both, one-shot HSE06 differs from self-consistent HSE06 by 0.2% in the energy for each area, +0.05 eV (+0.6%) in the ionisation energy and +0.12 eV (+2.4%) in the gap."], "doubts": ["Some of these results are doubtful; see the notes after them."], "thickness_at_the_crystal's_density_nm": 1.58, "r²SCAN+rVV10_phase": "Of the 84 bonds that its middle has as cut, it has broken 0, and it has made 0 new. As vectors they lie 0.14 Å from the crystal's. The coordination there is 6.4. So it keeps its phase.", "energies": {"about": "The film's energy over that of its crystal, for the area of its two faces, so it's their mean.", "surface_energy_J_per_m2": {"r²SCAN+rVV10": 1.766, "r²SCAN": 1.505, "PBEsol": 1.457, "LDA": 1.738, "one-shot HSE06": 1.372, "HSE06": 1.373, "spread_as_percent_of_the_main_value": 22}, "the_compound's_usual_phase": "monoclinic (P2₁/c)", "the_film's_energy_over_that_phase's_crystal_meV_per_cation": {"r²SCAN+rVV10": 507.5, "r²SCAN": 452.8, "PBEsol": 442.3, "LDA": 505.4, "one-shot HSE06": 429.8, "HSE06": 430.2}, "its_own_crystal's_part_of_that_meV_per_cation": {"r²SCAN+rVV10": 34.8, "r²SCAN": 50.0, "PBEsol": 52.3, "LDA": 40.1, "one-shot HSE06": 62.4, "HSE06": 62.7}}, "r²SCAN+rVV10_stress": {"about": "The film's stress beyond its crystal's, as the mean of its two faces. It's positive where a face would shrink, and x is along the cell's first axis.", "surface_stress_N_per_m": {"xx": 0.79, "yy": 0.8, "xy": -5.5}}, "r²SCAN+rVV10_polarisation": {"cations'_mean_shift_against_the_anions_along_x_y_and_the_normal_A": {"in_the_crystal": [0.0, -0.289, 0.0], "in_the_film's_middle": [0.008, -0.23, 0.0]}, "about_that_shift": "The film's is the crystal's, plus the mean change in each middle cation's offset from the centre of the 8 anions that are its nearest in the unstrained crystal.", "that_shift_in_the_middle_along_the_crystal's_as_percent_of_it": 79}, "levels_eV": {"the_top's_vacuum_over_the_bottom's": {"r²SCAN+rVV10": 0.0, "r²SCAN": 0.0, "PBEsol": 0.0, "LDA": 0.0, "HSE06": 0.0}, "about_the_edges": "Against the vacuum beside each face. The film's own edges are its last filled and first empty levels, wherever in the film they lie. The crystal's edges are those of the bulk, placed by the mean potential at the middle layers' cations, so they leave out surface states and confinement.", "the_film's_own_edges": {"r²SCAN+rVV10": {"top": {"ionisation_energy": 7.57, "electron_affinity": 3.57}, "bottom": {"ionisation_energy": 7.57, "electron_affinity": 3.57}, "gap": 4.01}, "one-shot HSE06": {"top": {"ionisation_energy": 8.34, "electron_affinity": 3.12}, "bottom": {"ionisation_energy": 8.34, "electron_affinity": 3.12}, "gap": 5.22}, "HSE06": {"top": {"ionisation_energy": 8.3, "electron_affinity": 3.19}, "bottom": {"ionisation_energy": 8.3, "electron_affinity": 3.19}, "gap": 5.1}}, "the_crystal's_edges": {"r²SCAN+rVV10": {"top": {"ionisation_energy": 7.78, "electron_affinity": 3.4}, "bottom": {"ionisation_energy": 7.78, "electron_affinity": 3.4}, "gap": 4.38}, "one-shot HSE06": {"top": {"ionisation_energy": 8.53, "electron_affinity": 2.92}, "bottom": {"ionisation_energy": 8.53, "electron_affinity": 2.92}, "gap": 5.61}, "HSE06": {"top": {"ionisation_energy": 8.52, "electron_affinity": 3.02}, "bottom": {"ionisation_energy": 8.52, "electron_affinity": 3.02}, "gap": 5.5}}}, "r²SCAN+rVV10_structure": {"about": "Coordinations are Hoppe's effective ones, with their weighted bond lengths. An anion's charge is Bader's, with its hydrogens'. A face's anions are those down to 1.2 Å under its outer layer of cations.", "space_group_within_0.05_A": "Pc", "its_cut_leaves_two_like_faces": true, "the_crystal": {"coordination": 6.8, "bond_A": 2.148, "bader_charge_e": 2.68, "anions": ["8 O on 3 cations at 2.12 Å, -1.33 e", "8 O on 4 cations at 2.19 Å, -1.35 e"]}, "layers_of_cations_from_the_top": {"coordination": [4.8, 6.0, 6.4, 6.4, 6.0, 4.8], "bond_A": [2.056, 2.119, 2.133, 2.133, 2.119, 2.056], "bader_charge_e": [2.6, 2.67, 2.68, 2.68, 2.67, 2.6]}, "spacings_between_them_A": [2.67, 2.66, 2.653, 2.66, 2.67], "their_changes_from_the_crystal's_percent": [1.3, 0.9, 0.6, 0.9, 1.3], "each_face's_anions_and_any_foreign_ones_inside": {"top": ["4 O on 2 cations at 2.02 Å, -1.27 e", "2 O on 3 cations at 2.10 Å, -1.32 e", "2 O on 4 cations at 2.24 Å, -1.35 e"], "bottom": ["4 O on 2 cations at 2.02 Å, -1.27 e", "2 O on 3 cations at 2.10 Å, -1.32 e", "2 O on 4 cations at 2.24 Å, -1.35 e"]}, "cell_A": [[10.124, 0.0, 0.0], [0.0, 5.085, 0.0], [0.0, 0.0, 29.3]], "fractional_positions": {"O": "0.2479 0.0054 0.7615; 0.7479 0.0054 0.7615; 0.0023 0.5324 0.7562; 0.5023 0.5324 0.7562; 0.4826 0.0667 0.6996; 0.9826 0.0667 0.6996; 0.7423 0.5089 0.6926; 0.2423 0.5089 0.6926; 0.2416 0.0110 0.6724; 0.7416 0.0110 0.6724; 0.4804 0.5795 0.6634; 0.9804 0.5795 0.6634; 0.0282 0.0941 0.6093; 0.5282 0.0941 0.6093; 0.2649 0.5115 0.5980; 0.7649 0.5115 0.5980; 0.2658 0.0123 0.5838; 0.7658 0.0123 0.5838; 0.0287 0.5985 0.5716; 0.5287 0.5985 0.5716; 0.4727 0.1017 0.5192; 0.9727 0.1017 0.5192; 0.2362 0.5127 0.5062; 0.7362 0.5127 0.5062; 0.2362 0.0127 0.4937; 0.7362 0.0127 0.4937; 0.4727 0.6017 0.4808; 0.9727 0.6017 0.4808; 0.5287 0.0983 0.4284; 0.0287 0.0983 0.4284; 0.2658 0.5121 0.4162; 0.7658 0.5121 0.4162; 0.2649 0.0112 0.4020; 0.7649 0.0112 0.4020; 0.0282 0.5938 0.3908; 0.5282 0.5938 0.3908; 0.4804 0.0790 0.3366; 0.9804 0.0790 0.3366; 0.2417 0.5105 0.3275; 0.7417 0.5105 0.3275; 0.2424 0.0084 0.3074; 0.7424 0.0084 0.3074; 0.4828 0.5660 0.3004; 0.9828 0.5660 0.3004; 0.0023 0.0315 0.2438; 0.5023 0.0315 0.2438; 0.2480 0.5046 0.2385; 0.7480 0.5046 0.2385", "Zr": "0.1294 0.2573 0.7296; 0.6294 0.2573 0.7296; 0.8726 0.7677 0.7248; 0.3726 0.7677 0.7248; 0.3710 0.2599 0.6404; 0.8710 0.2599 0.6404; 0.1314 0.7626 0.6317; 0.6314 0.7626 0.6317; 0.1332 0.2598 0.5501; 0.6332 0.2598 0.5501; 0.3697 0.7612 0.5404; 0.8697 0.7612 0.5404; 0.3698 0.2611 0.4596; 0.8698 0.2611 0.4596; 0.6332 0.7597 0.4499; 0.1332 0.7597 0.4499; 0.1314 0.2623 0.3683; 0.6314 0.2623 0.3683; 0.3710 0.7595 0.3596; 0.8710 0.7595 0.3596; 0.3727 0.2670 0.2752; 0.8727 0.2670 0.2752; 0.1295 0.7566 0.2704; 0.6295 0.7566 0.2704"}}, "notes_on_the_results": {"doubts": ["It isn't the lowest form, as in the face's smallest cell a film that we count as having left this phase lies 0.03 J/m² lower in r²SCAN+rVV10."]}, "run_times": ["a crystal's r²SCAN+rVV10 relaxation in VASP, with steps from PET-MAD, 10 runs (12 to 24 atoms): 274 to 1,537 s each on 16 vCPUs (AMD EPYC, Intel Xeon).", "a search of the faces with the learned potential PET-MAD, 4 runs (36 to 72 atoms): 157 to 255 s each on 16 vCPUs (AMD EPYC, Intel Xeon).", "a film's r²SCAN+rVV10 relaxation in VASP, with steps from PET-MAD, 5 runs (36 to 72 atoms): 494 to 1,897 s each on 16 vCPUs (AMD EPYC).", "relaxations with the learned potential PET-MAD, 3 runs (36 to 72 atoms): 32 to 49 s each on 8 vCPUs (AMD EPYC, Intel Xeon).", "a film's single points in VASP, in r²SCAN+rVV10, r²SCAN, PBEsol and the LDA, with Bader's charges by critic2 (72 atoms): 3,177 s on 16 vCPUs (Intel Xeon).", "a film's one-shot HSE06 single point in VASP, after one in r²SCAN+rVV10 (72 atoms): 956 s on 16 vCPUs (Intel Xeon).", "a film's HSE06 single point in VASP, after one in r²SCAN+rVV10 (72 atoms): 6,348 s on 32 vCPUs (AMD EPYC).", "a crystal's single points in VASP, in r²SCAN+rVV10, r²SCAN, PBEsol and the LDA, with Bader's charges by critic2 (24 atoms): 375 s on 8 vCPUs (AMD EPYC).", "a crystal's one-shot HSE06 single point in VASP, after one in r²SCAN+rVV10 (24 atoms): 137 s on 16 vCPUs (AMD EPYC).", "a crystal's HSE06 single point in VASP, after one in r²SCAN+rVV10, 3 runs (12 to 24 atoms): 794 to 1,197 s each on 32 vCPUs (AMD EPYC, Intel Xeon).", "a crystal's single points in VASP, in r²SCAN+rVV10, r²SCAN, PBEsol and the LDA, with Bader's charges by critic2, 2 runs (12 atoms): 179 to 240 s each on 16 vCPUs (AMD EPYC).", "a crystal's one-shot HSE06 single point in VASP, after one in r²SCAN+rVV10, 2 runs (12 atoms): 171 to 197 s each on 8 vCPUs (AMD EPYC).", "a crystal's r²SCAN+rVV10 relaxation in VASP, with steps from PET-MAD, 2 runs (12 atoms): 330 to 446 s each on 8 vCPUs (Intel Xeon)."]}